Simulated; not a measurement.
{"material": "amorphous Al₀.₉Si₀.₁O₀.₃₄N₀.₈ on 4H-SiC", "family": "amorphous insulators on GaN and silicon carbide", "design": {"channel": "4H-SiC", "host": "Al", "guest": "Si", "share": 0.1, "nitrogen": 0.7}, "what": "one periodic stack of amorphous Al₀.₉Si₀.₁O₀.₃₄N₀.₈ and 4H-SiC(0001), with two interfaces", "formula": "Al55C120H24N55O24Si126", "method": "Quenched from the melt with the learned potential PET-MAD, and partly relaxed in r²SCAN with the channel's inner planes held. The barriers use this stack's line-up, HSE06 edges for the channel, and dielectric-dependent PBE0 edges for the vibrating glass. The channel is two mirrored halves, whose backs are capped with hydrogen and face each other across a gap.", "check_against_measurements": {"summary": "Barriers for holes were compared with 18 photoemission values from three groups, mostly of simple oxides on GaN. A change of insulator within one group's values was 0.63 eV off, against 1.03 eV for predicting no change, but among the metal oxides alone it was hardly better than predicting no change. Barriers for electrons failed the same check (1.6 eV off, no better than no change), and oxynitrides, the interface's own dipole and the other properties are unchecked.", "properties": {"barrier for holes": {"bar": "missed, with an error in a change of 0.63 eV, where 0.5 was allowed and predicting no change gives 1.03", "least_change_taken_as_resolved": "0.65 eV"}}, "failed": {"barrier for electrons": "an error in a change of 1.63 eV, against a bar of 0.50 and 1.60 for predicting no change"}}, "known_limit": "Against 12 measured cases on GaN and SiC, ten of this method's conduction edges were within about 0.8 eV, as often high as low. MgO's was about 3 eV too low, and that of an oxide of Al and Ti 1.5 eV too high. So a change in the barrier for electrons between insulators was no better than predicting none.", "caveats": ["By our own rule, a cell is partly crystallised if its cations' strongest Bragg peak is over half a perfect crystal's. Glassy ones have 0.15 to 0.4 of it, and some lie between.", "The hybrid's gaps of these glasses can miss those of real films by about 2 eV either way. Silica's is 9.9 eV against a measured 8.9 (Afanas'ev and Stesmans, 2000), and MgO's barriers on GaN are 2.3 eV for holes and 0.1 for electrons, against a measured 1.2 and 2.8 (Supardan and colleagues, 2019)."], "quench_ps": 13.8, "partly_crystallised": false, "strongest_bragg_peak_of_the_cations": 0.364, "barriers_ev": {"electrons": 0.621, "holes": 0.767}, "r2scan_gap_at_one_k_point_ev": 0.588, "largest_force_left_ev_angstrom": 0.094, "structure_from_learned_potential": {"lattice_angstrom": [[9.228, 5.328, 0.0], [-9.228, 5.328, 0.0], [0.0, 0.0, 45.24]], "sites_fractional": [["Si", 0.0015, 0.4978, 0.6064], ["Si", 0.1732, 0.8349, 0.6065], ["Si", 0.9993, 0.9979, 0.6051], ["Si", 0.1684, 0.3347, 0.6081], ["Si", 0.3354, 0.6692, 0.6091], ["Si", 0.3377, 0.1669, 0.6053], ["Si", 0.4946, 0.497, 0.6062], ["Si", 0.6663, 0.8323, 0.607], ["Si", 0.5034, 0.9994, 0.6075], ["Si", 0.6663, 0.3327, 0.6051], ["Si", 0.8341, 0.6654, 0.5968], ["Si", 0.8354, 0.166, 0.6056], ["C", 0.1684, 0.6671, 0.5931], ["C", 0.3361, 0.9996, 0.5918], ["C", 0.1682, 0.1667, 0.5923], ["C", 0.3318, 0.502, 0.5925], ["C", 0.5012, 0.8322, 0.5926], ["C", 0.5013, 0.3341, 0.5912], ["C", 0.6662, 0.6655, 0.5923], ["C", 0.8321, 0.9971, 0.5916], ["C", 0.6683, 0.1672, 0.5923], ["C", 0.8346, 0.4984, 0.5914], ["C", 0.0036, 0.8322, 0.5919], ["C", 0.0019, 0.3329, 0.5921], ["Si", 0.1681, 0.6668, 0.5508], ["Si", 0.3341, 0.9997, 0.5503], ["Si", 0.167, 0.1677, 0.5506], ["Si", 0.3322, 0.5002, 0.5508], ["Si", 0.4998, 0.8331, 0.5509], ["Si", 0.4994, 0.3329, 0.5499], ["Si", 0.6653, 0.6666, 0.5494], ["Si", 0.8327, 0.9999, 0.5502], ["Si", 0.6664, 0.1661, 0.5504], ["Si", 0.8336, 0.4987, 0.549], ["Si", 0.0019, 0.8342, 0.5492], ["Si", 0.0011, 0.3333, 0.5505], ["C", 0.1667, 0.5, 0.5363], ["C", 0.3333, 0.8333, 0.5363], ["C", 0.1667, 1.0, 0.5363], ["C", 0.3333, 0.3333, 0.5363], ["C", 0.5, 0.6667, 0.5363], ["C", 0.5, 0.1667, 0.5363], ["C", 0.6667, 0.5, 0.5363], ["C", 0.8333, 0.8333, 0.5363], ["C", 0.6667, 1.0, 0.5363], ["C", 0.8333, 0.3333, 0.5363], ["C", 0.0, 0.6667, 0.5363], ["C", 0.0, 0.1667, 0.5363], ["Si", 0.1667, 0.5, 0.4944], ["Si", 0.3333, 0.8333, 0.4944], ["Si", 0.1667, 1.0, 0.4944], ["Si", 0.3333, 0.3333, 0.4944], ["Si", 0.5, 0.6667, 0.4944], ["Si", 0.5, 0.1667, 0.4944], ["Si", 0.6667, 0.5, 0.4944], ["Si", 0.8333, 0.8333, 0.4944], ["Si", 0.6667, 1.0, 0.4944], ["Si", 0.8333, 0.3333, 0.4944], ["Si", 0.0, 0.6667, 0.4944], ["Si", 0.0, 0.1667, 0.4944], ["C", 0.1667, 0.6667, 0.4805], ["C", 0.3333, 0.0, 0.4805], ["C", 0.1667, 0.1667, 0.4805], ["C", 0.3333, 0.5, 0.4805], ["C", 0.5, 0.8333, 0.4805], ["C", 0.5, 0.3333, 0.4805], ["C", 0.6667, 0.6667, 0.4805], ["C", 0.8333, 0.0, 0.4805], ["C", 0.6667, 0.1667, 0.4805], ["C", 0.8333, 0.5, 0.4805], ["C", 0.0, 0.8333, 0.4805], ["C", 0.0, 0.3333, 0.4805], ["Si", 0.1667, 0.6667, 0.4388], ["Si", 0.3333, 0.0, 0.4388], ["Si", 0.1667, 0.1667, 0.4388], ["Si", 0.3333, 0.5, 0.4388], ["Si", 0.5, 0.8333, 0.4388], ["Si", 0.5, 0.3333, 0.4388], ["Si", 0.6667, 0.6667, 0.4388], ["Si", 0.8333, 0.0, 0.4388], ["Si", 0.6667, 0.1667, 0.4388], ["Si", 0.8333, 0.5, 0.4388], ["Si", 0.0, 0.8333, 0.4388], ["Si", 0.0, 0.3333, 0.4388], ["C", 1.0, 0.5, 0.425], ["C", 0.1667, 0.8333, 0.425], ["C", 0.0, 0.0, 0.425], ["C", 0.1667, 0.3333, 0.425], ["C", 0.3333, 0.6667, 0.425], ["C", 0.3333, 0.1667, 0.425], ["C", 0.5, 0.5, 0.425], ["C", 0.6667, 0.8333, 0.425], ["C", 0.5, 1.0, 0.425], ["C", 0.6667, 0.3333, 0.425], ["C", 0.8333, 0.6667, 0.425], ["C", 0.8333, 0.1667, 0.425], ["Si", 1.0, 0.5, 0.3831], ["Si", 0.1667, 0.8333, 0.3831], ["Si", 0.0, 0.0, 0.3831], ["Si", 0.1667, 0.3333, 0.3831], ["Si", 0.3333, 0.6667, 0.3831], ["Si", 0.3333, 0.1667, 0.3831], ["Si", 0.5, 0.5, 0.3831], ["Si", 0.6667, 0.8333, 0.3831], ["Si", 0.5, 1.0, 0.3831], ["Si", 0.6667, 0.3333, 0.3831], ["Si", 0.8333, 0.6667, 0.3831], ["Si", 0.8333, 0.1667, 0.3831], ["C", 0.1667, 0.6667, 0.3692], ["C", 0.3333, 0.0, 0.3692], ["C", 0.1667, 0.1667, 0.3692], ["C", 0.3333, 0.5, 0.3692], ["C", 0.5, 0.8333, 0.3692], ["C", 0.5, 0.3333, 0.3692], ["C", 0.6667, 0.6667, 0.3692], ["C", 0.8333, 0.0, 0.3692], ["C", 0.6667, 0.1667, 0.3692], ["C", 0.8333, 0.5, 0.3692], ["C", 0.0, 0.8333, 0.3692], ["C", 0.0, 0.3333, 0.3692], ["H", 0.1667, 0.6667, 0.3455], ["H", 0.3333, 0.0, 0.3455], ["H", 0.1667, 0.1667, 0.3455], ["H", 0.3333, 0.5, 0.3455], ["H", 0.5, 0.8333, 0.3455], ["H", 0.5, 0.3333, 0.3455], ["H", 0.6667, 0.6667, 0.3455], ["H", 0.8333, 0.0, 0.3455], ["H", 0.6667, 0.1667, 0.3455], ["H", 0.8333, 0.5, 0.3455], ["H", 0.0, 0.8333, 0.3455], ["H", 0.0, 0.3333, 0.3455], ["Si", 0.0039, 0.5095, 0.9995], ["Si", 0.1712, 0.8409, 0.9984], ["Si", 0.0053, 0.0096, 0.9991], ["Si", 0.1731, 0.339, 0.0002], ["Si", 0.3379, 0.6721, 0.0009], ["Si", 0.3372, 0.172, 0.9992], ["Si", 0.5035, 0.5018, 0.0015], ["Si", 0.6694, 0.8411, 0.999], ["Si", 0.5048, 0.0085, 0.9991], ["Si", 0.672, 0.3387, 0.9985], ["Si", 0.8335, 0.6744, 0.999], ["Si", 0.839, 0.1749, 0.9976], ["C", 0.1698, 0.6734, 0.0138], ["C", 0.3364, 0.0051, 0.0131], ["C", 0.1706, 0.1719, 0.0141], ["C", 0.3369, 0.5038, 0.0147], ["C", 0.5035, 0.8405, 0.0137], ["C", 0.5048, 0.3353, 0.0141], ["C", 0.6687, 0.6727, 0.014], ["C", 0.8374, 0.0076, 0.0128], ["C", 0.6729, 0.1734, 0.0131], ["C", 0.8357, 0.5071, 0.013], ["C", 0.0023, 0.8395, 0.0128], ["C", 0.0044, 0.3403, 0.0127], ["Si", 0.167, 0.668, 0.0555], ["Si", 0.3337, 0.0006, 0.0551], ["Si", 0.1672, 0.1673, 0.0556], ["Si", 0.3336, 0.5003, 0.056], ["Si", 0.5008, 0.8348, 0.0554], ["Si", 0.5009, 0.3331, 0.0556], ["Si", 0.6674, 0.668, 0.0556], ["Si", 0.834, 0.0015, 0.055], ["Si", 0.668, 0.1678, 0.0551], ["Si", 0.8335, 0.5012, 0.0552], ["Si", 0.0003, 0.8343, 0.0551], ["Si", 0.0004, 0.3342, 0.0551], ["C", 0.1667, 0.5, 0.0694], ["C", 0.3333, 0.8333, 0.0694], ["C", 0.1667, 1.0, 0.0694], ["C", 0.3333, 0.3333, 0.0694], ["C", 0.5, 0.6667, 0.0694], ["C", 0.5, 0.1667, 0.0694], ["C", 0.6667, 0.5, 0.0694], ["C", 0.8333, 0.8333, 0.0694], ["C", 0.6667, 1.0, 0.0694], ["C", 0.8333, 0.3333, 0.0694], ["C", 0.0, 0.6667, 0.0694], ["C", 0.0, 0.1667, 0.0694], ["Si", 0.1667, 0.5, 0.1113], ["Si", 0.3333, 0.8333, 0.1113], ["Si", 0.1667, 1.0, 0.1113], ["Si", 0.3333, 0.3333, 0.1113], ["Si", 0.5, 0.6667, 0.1113], ["Si", 0.5, 0.1667, 0.1113], ["Si", 0.6667, 0.5, 0.1113], ["Si", 0.8333, 0.8333, 0.1113], ["Si", 0.6667, 1.0, 0.1113], ["Si", 0.8333, 0.3333, 0.1113], ["Si", 0.0, 0.6667, 0.1113], ["Si", 0.0, 0.1667, 0.1113], ["C", 0.1667, 0.6667, 0.1253], ["C", 0.3333, 0.0, 0.1253], ["C", 0.1667, 0.1667, 0.1253], ["C", 0.3333, 0.5, 0.1253], ["C", 0.5, 0.8333, 0.1253], ["C", 0.5, 0.3333, 0.1253], ["C", 0.6667, 0.6667, 0.1253], ["C", 0.8333, 0.0, 0.1253], ["C", 0.6667, 0.1667, 0.1253], ["C", 0.8333, 0.5, 0.1253], ["C", 0.0, 0.8333, 0.1253], ["C", 0.0, 0.3333, 0.1253], ["Si", 0.1667, 0.6667, 0.167], ["Si", 0.3333, 0.0, 0.167], ["Si", 0.1667, 0.1667, 0.167], ["Si", 0.3333, 0.5, 0.167], ["Si", 0.5, 0.8333, 0.167], ["Si", 0.5, 0.3333, 0.167], ["Si", 0.6667, 0.6667, 0.167], ["Si", 0.8333, 0.0, 0.167], ["Si", 0.6667, 0.1667, 0.167], ["Si", 0.8333, 0.5, 0.167], ["Si", 0.0, 0.8333, 0.167], ["Si", 0.0, 0.3333, 0.167], ["C", 1.0, 0.5, 0.1808], ["C", 0.1667, 0.8333, 0.1808], ["C", 0.0, 0.0, 0.1808], ["C", 0.1667, 0.3333, 0.1808], ["C", 0.3333, 0.6667, 0.1808], ["C", 0.3333, 0.1667, 0.1808], ["C", 0.5, 0.5, 0.1808], ["C", 0.6667, 0.8333, 0.1808], ["C", 0.5, 1.0, 0.1808], ["C", 0.6667, 0.3333, 0.1808], ["C", 0.8333, 0.6667, 0.1808], ["C", 0.8333, 0.1667, 0.1808], ["Si", 1.0, 0.5, 0.2226], ["Si", 0.1667, 0.8333, 0.2226], ["Si", 0.0, 0.0, 0.2226], ["Si", 0.1667, 0.3333, 0.2226], ["Si", 0.3333, 0.6667, 0.2226], ["Si", 0.3333, 0.1667, 0.2226], ["Si", 0.5, 0.5, 0.2226], ["Si", 0.6667, 0.8333, 0.2226], ["Si", 0.5, 1.0, 0.2226], ["Si", 0.6667, 0.3333, 0.2226], ["Si", 0.8333, 0.6667, 0.2226], ["Si", 0.8333, 0.1667, 0.2226], ["C", 0.1667, 0.6667, 0.2366], ["C", 0.3333, 0.0, 0.2366], ["C", 0.1667, 0.1667, 0.2366], ["C", 0.3333, 0.5, 0.2366], ["C", 0.5, 0.8333, 0.2366], ["C", 0.5, 0.3333, 0.2366], ["C", 0.6667, 0.6667, 0.2366], ["C", 0.8333, 0.0, 0.2366], ["C", 0.6667, 0.1667, 0.2366], ["C", 0.8333, 0.5, 0.2366], ["C", 0.0, 0.8333, 0.2366], ["C", 0.0, 0.3333, 0.2366], ["H", 0.1667, 0.6667, 0.2602], ["H", 0.3333, 0.0, 0.2602], ["H", 0.1667, 0.1667, 0.2602], ["H", 0.3333, 0.5, 0.2602], ["H", 0.5, 0.8333, 0.2602], ["H", 0.5, 0.3333, 0.2602], ["H", 0.6667, 0.6667, 0.2602], ["H", 0.8333, 0.0, 0.2602], ["H", 0.6667, 0.1667, 0.2602], ["H", 0.8333, 0.5, 0.2602], ["H", 0.0, 0.8333, 0.2602], ["H", 0.0, 0.3333, 0.2602], ["N", 0.3089, 0.7905, 0.9152], ["Al", 0.0528, 0.9602, 0.7704], ["Si", 0.6998, 0.6004, 0.8364], ["Al", 0.7487, 0.9046, 0.7244], ["N", 0.4383, 0.9691, 0.7624], ["N", 0.4974, 0.9924, 0.645], ["Al", 0.3716, 0.5141, 0.8364], ["Al", 0.5145, 0.3484, 0.6601], ["N", 0.6789, 0.5851, 0.7989], ["N", 0.5039, 0.4985, 0.9635], ["N", 0.0031, 0.532, 0.739], ["N", 0.1327, 0.3715, 0.7522], ["N", 0.9626, 0.7611, 0.7579], ["O", 0.6886, 0.5233, 0.6785], ["N", 0.0187, 0.0225, 0.96], ["Al", 0.8424, 0.5189, 0.9435], ["Al", 0.348, 0.7566, 0.7797], ["N", 0.6853, 0.2452, 0.8989], ["N", 0.8471, 0.1851, 0.9579], ["Al", 0.2547, 0.9269, 0.9233], ["N", 0.7259, 0.4793, 0.7361], ["Al", 0.4961, 0.5353, 0.8869], ["Al", 0.1107, 0.2275, 0.8303], ["N", 0.4808, 0.5674, 0.6981], ["Al", 0.6725, 0.1689, 0.9398], ["N", 0.2586, 0.3779, 0.8066], ["O", 0.3819, 0.0749, 0.9021], ["N", 0.2004, 0.1885, 0.9096], ["O", 0.4599, 0.7382, 0.8048], ["N", 0.8489, 0.5549, 0.903], ["O", 0.9951, 0.493, 0.8523], ["N", 0.8645, 0.7301, 0.8496], ["N", 0.2456, 0.1311, 0.7535], ["O", 0.1119, 0.4562, 0.914], ["N", 0.9612, 0.2279, 0.8038], ["Al", 0.8163, 0.3677, 0.7291], ["O", 0.4558, 0.2839, 0.6984], ["Al", 0.1226, 0.4278, 0.7918], ["Al", 0.3081, 0.1222, 0.7147], ["Al", 0.9965, 0.6124, 0.7758], ["N", 0.4881, 0.497, 0.6434], ["Al", 0.5688, 0.818, 0.836], ["Al", 0.3185, 0.5046, 0.6683], ["Al", 0.1827, 0.6719, 0.945], ["N", 0.3368, 0.6665, 0.9632], ["Al", 0.9978, 0.8459, 0.946], ["N", 0.6288, 0.9909, 0.9175], ["O", 0.3917, 0.1458, 0.8486], ["Al", 0.929, 0.1945, 0.7613], ["Al", 0.9216, 0.6452, 0.7244], ["N", 0.3331, 0.6753, 0.6484], ["Al", 0.0013, 0.8649, 0.6753], ["N", 0.3217, 0.6855, 0.7399], ["N", 0.6705, 0.8422, 0.961], ["O", 0.6574, 0.7529, 0.7486], ["Al", 0.9888, 0.3317, 0.6702], ["N", 0.1743, 0.8046, 0.8569], ["Al", 0.0051, 0.0641, 0.7103], ["Al", 0.8356, 0.4194, 0.8328], ["Al", 0.9765, 0.7222, 0.8802], ["Al", 0.0198, 0.3558, 0.9458], ["N", 0.9989, 0.9895, 0.6425], ["N", 0.1783, 0.3371, 0.9605], ["N", 0.2697, 0.5949, 0.8564], ["Al", 0.2838, 0.3258, 0.7661], ["O", 0.9515, 0.1626, 0.6879], ["Al", 0.646, 0.6703, 0.946], ["Al", 0.8078, 0.006, 0.9389], ["Al", 0.3544, 0.0787, 0.7777], ["O", 0.8399, 0.3539, 0.6904], ["Al", 0.5142, 0.8478, 0.6635], ["Al", 0.9057, 0.9082, 0.8363], ["Al", 0.2135, 0.9827, 0.8403], ["O", 0.6703, 0.3521, 0.6412], ["N", 0.0044, 0.5137, 0.9605], ["N", 0.3347, 0.1852, 0.961], ["Al", 0.4206, 0.8946, 0.7245], ["N", 0.9256, 0.033, 0.7463], ["Al", 0.3631, 0.234, 0.8864], ["Si", 0.793, 0.1179, 0.8206], ["Al", 0.353, 0.5172, 0.9461], ["Al", 0.1687, 0.1572, 0.6567], ["Al", 0.0445, 0.112, 0.8854], ["Al", 0.3474, 0.0045, 0.6602], ["Al", 0.6274, 0.6511, 0.6685], ["O", 0.8579, 0.4708, 0.7962], ["N", 0.1688, 0.3296, 0.6467], ["O", 0.066, 0.8561, 0.9093], ["N", 0.6771, 0.4265, 0.8497], ["Al", 0.5069, 0.34, 0.9455], ["N", 0.8436, 0.8753, 0.6928], ["Si", 0.695, 0.405, 0.8904], ["N", 0.5654, 0.8746, 0.7057], ["N", 0.9882, 0.4914, 0.6437], ["N", 0.1496, 0.054, 0.6914], ["N", 0.5145, 0.9126, 0.8635], ["Al", 0.8431, 0.0021, 0.6613], ["O", 0.3548, 0.985, 0.7008], ["N", 0.1572, 0.4988, 0.6919], ["Al", 0.7836, 0.742, 0.7756], ["N", 0.8279, 0.6788, 0.959], ["Si", 0.6148, 0.116, 0.7724], ["Al", 0.537, 0.0591, 0.891], ["N", 0.6756, 0.3422, 0.9591], ["O", 0.5161, 0.0225, 0.9631], ["O", 0.6657, 0.0328, 0.7959], ["N", 0.6661, 0.8287, 0.6457], ["Si", 0.1546, 0.5206, 0.7296], ["O", 0.1842, 0.8456, 0.6437], ["O", 0.732, 0.224, 0.8345], ["O", 0.3537, 0.3842, 0.8653], ["O", 0.2042, 0.9726, 0.8004], ["Al", 0.3282, 0.7761, 0.8757], ["N", 0.7614, 0.2024, 0.75], ["Al", 0.1079, 0.4452, 0.876], ["Al", 0.5586, 0.4572, 0.7172], ["N", 0.0888, 0.0567, 0.8473], ["N", 0.1607, 0.8332, 0.9601], ["Al", 0.6317, 0.4317, 0.7742], ["N", 0.5663, 0.6386, 0.8499], ["N", 0.4963, 0.6464, 0.9174], ["O", 0.8435, 0.1578, 0.6415], ["N", 0.9867, 0.6848, 0.6845], ["O", 0.9042, 0.902, 0.7969], ["Si", 0.1812, 0.1776, 0.9464], ["Al", 0.8351, 0.4884, 0.6676], ["Al", 0.1359, 0.6384, 0.6669], ["Al", 0.1498, 0.6475, 0.8355], ["N", 0.5457, 0.2268, 0.7891], ["N", 0.347, 0.1698, 0.6439], ["N", 0.7712, 0.974, 0.8417], ["Al", 0.4869, 0.8156, 0.9355], ["O", 0.4665, 0.4206, 0.7537], ["N", 0.1589, 0.6259, 0.7953], ["Al", 0.5612, 0.2404, 0.8312], ["Al", 0.4906, 0.6898, 0.7266], ["Al", 0.7136, 0.9661, 0.8831], ["N", 0.5339, 0.3921, 0.9045], ["N", 0.8727, 0.989, 0.9024], ["O", 0.0499, 0.2675, 0.8643]]}, "structure_after_r2scan": {"lattice_angstrom": [[9.228, 5.328, 0.0], [-9.228, 5.328, 0.0], [0.0, 0.0, 45.24]], "sites_fractional": [["Si", 0.9978, 0.4941, 0.6065], ["Si", 0.1695, 0.8322, 0.6064], ["Si", 0.9957, 0.9943, 0.6051], ["Si", 0.1649, 0.3304, 0.6081], ["Si", 0.3312, 0.6657, 0.6093], ["Si", 0.3345, 0.1634, 0.6055], ["Si", 0.4914, 0.4937, 0.6064], ["Si", 0.6627, 0.8291, 0.6072], ["Si", 0.5003, 0.9961, 0.6078], ["Si", 0.6631, 0.3296, 0.605], ["Si", 0.8315, 0.663, 0.5974], ["Si", 0.8328, 0.1632, 0.6057], ["C", 0.1651, 0.6642, 0.5933], ["C", 0.3337, 0.9971, 0.5919], ["C", 0.1654, 0.1635, 0.5923], ["C", 0.3289, 0.499, 0.5927], ["C", 0.498, 0.8293, 0.5927], ["C", 0.4983, 0.3312, 0.5913], ["C", 0.6633, 0.6627, 0.5924], ["C", 0.8293, 0.9946, 0.5917], ["C", 0.666, 0.1645, 0.5925], ["C", 0.8318, 0.4959, 0.5915], ["C", 0.0009, 0.8297, 0.5917], ["C", 0.9994, 0.33, 0.5921], ["Si", 0.1676, 0.6663, 0.5509], ["Si", 0.3339, 0.9993, 0.5504], ["Si", 0.1665, 0.167, 0.5506], ["Si", 0.3316, 0.4997, 0.551], ["Si", 0.4993, 0.8326, 0.551], ["Si", 0.4988, 0.3323, 0.5501], ["Si", 0.6652, 0.6661, 0.5495], ["Si", 0.8321, 0.9994, 0.5503], ["Si", 0.6658, 0.1655, 0.5506], ["Si", 0.8332, 0.4988, 0.5491], ["Si", 0.0012, 0.8333, 0.5492], ["Si", 0.0008, 0.3329, 0.5506], ["C", 0.1667, 0.5, 0.5363], ["C", 0.3333, 0.8333, 0.5363], ["C", 0.1667, 1.0, 0.5363], ["C", 0.3333, 0.3333, 0.5363], ["C", 0.5, 0.6667, 0.5363], ["C", 0.5, 0.1667, 0.5363], ["C", 0.6667, 0.5, 0.5363], ["C", 0.8333, 0.8333, 0.5363], ["C", 0.6667, 1.0, 0.5363], ["C", 0.8333, 0.3333, 0.5363], ["C", 0.0, 0.6667, 0.5363], ["C", 0.0, 0.1667, 0.5363], ["Si", 0.1667, 0.5, 0.4944], ["Si", 0.3333, 0.8333, 0.4944], ["Si", 0.1667, 1.0, 0.4944], ["Si", 0.3333, 0.3333, 0.4944], ["Si", 0.5, 0.6667, 0.4944], ["Si", 0.5, 0.1667, 0.4944], ["Si", 0.6667, 0.5, 0.4944], ["Si", 0.8333, 0.8333, 0.4944], ["Si", 0.6667, 1.0, 0.4944], ["Si", 0.8333, 0.3333, 0.4944], ["Si", 0.0, 0.6667, 0.4944], ["Si", 0.0, 0.1667, 0.4944], ["C", 0.1667, 0.6667, 0.4805], ["C", 0.3333, 0.0, 0.4805], ["C", 0.1667, 0.1667, 0.4805], ["C", 0.3333, 0.5, 0.4805], ["C", 0.5, 0.8333, 0.4805], ["C", 0.5, 0.3333, 0.4805], ["C", 0.6667, 0.6667, 0.4805], ["C", 0.8333, 0.0, 0.4805], ["C", 0.6667, 0.1667, 0.4805], ["C", 0.8333, 0.5, 0.4805], ["C", 0.0, 0.8333, 0.4805], ["C", 0.0, 0.3333, 0.4805], ["Si", 0.1667, 0.6667, 0.4388], ["Si", 0.3333, 0.0, 0.4388], ["Si", 0.1667, 0.1667, 0.4388], ["Si", 0.3333, 0.5, 0.4388], ["Si", 0.5, 0.8333, 0.4388], ["Si", 0.5, 0.3333, 0.4388], ["Si", 0.6667, 0.6667, 0.4388], ["Si", 0.8333, 0.0, 0.4388], ["Si", 0.6667, 0.1667, 0.4388], ["Si", 0.8333, 0.5, 0.4388], ["Si", 0.0, 0.8333, 0.4388], ["Si", 0.0, 0.3333, 0.4388], ["C", 1.0, 0.5, 0.425], ["C", 0.1667, 0.8333, 0.425], ["C", 0.0, 0.0, 0.425], ["C", 0.1667, 0.3333, 0.425], ["C", 0.3333, 0.6667, 0.425], ["C", 0.3333, 0.1667, 0.425], ["C", 0.5, 0.5, 0.425], ["C", 0.6667, 0.8333, 0.425], ["C", 0.5, 1.0, 0.425], ["C", 0.6667, 0.3333, 0.425], ["C", 0.8333, 0.6667, 0.425], ["C", 0.8333, 0.1667, 0.425], ["Si", 1.0, 0.5, 0.3831], ["Si", 0.1667, 0.8333, 0.3831], ["Si", 0.0, 0.0, 0.3831], ["Si", 0.1667, 0.3333, 0.3831], ["Si", 0.3333, 0.6667, 0.3831], ["Si", 0.3333, 0.1667, 0.3831], ["Si", 0.5, 0.5, 0.3831], ["Si", 0.6667, 0.8333, 0.3831], ["Si", 0.5, 1.0, 0.3831], ["Si", 0.6667, 0.3333, 0.3831], ["Si", 0.8333, 0.6667, 0.3831], ["Si", 0.8333, 0.1667, 0.3831], ["C", 0.1667, 0.6667, 0.3692], ["C", 0.3333, 0.0, 0.3692], ["C", 0.1667, 0.1667, 0.3692], ["C", 0.3333, 0.5, 0.3692], ["C", 0.5, 0.8333, 0.3692], ["C", 0.5, 0.3333, 0.3692], ["C", 0.6667, 0.6667, 0.3692], ["C", 0.8333, 0.0, 0.3692], ["C", 0.6667, 0.1667, 0.3692], ["C", 0.8333, 0.5, 0.3692], ["C", 0.0, 0.8333, 0.3692], ["C", 0.0, 0.3333, 0.3692], ["H", 0.1667, 0.6667, 0.3455], ["H", 0.3333, 0.0, 0.3455], ["H", 0.1667, 0.1667, 0.3455], ["H", 0.3333, 0.5, 0.3455], ["H", 0.5, 0.8333, 0.3455], ["H", 0.5, 0.3333, 0.3455], ["H", 0.6667, 0.6667, 0.3455], ["H", 0.8333, 0.0, 0.3455], ["H", 0.6667, 0.1667, 0.3455], ["H", 0.8333, 0.5, 0.3455], ["H", 0.0, 0.8333, 0.3455], ["H", 0.0, 0.3333, 0.3455], ["Si", 0.0011, 0.5054, 0.9998], ["Si", 0.1688, 0.8382, 0.9987], ["Si", 0.0023, 0.0057, 0.9995], ["Si", 0.17, 0.3353, 0.0004], ["Si", 0.3359, 0.669, 0.0014], ["Si", 0.3342, 0.1691, 0.9996], ["Si", 0.5013, 0.4985, 0.002], ["Si", 0.6663, 0.8369, 0.9994], ["Si", 0.502, 0.0055, 0.9996], ["Si", 0.6689, 0.3347, 0.9989], ["Si", 0.8308, 0.6703, 0.9993], ["Si", 0.8349, 0.1699, 0.998], ["C", 0.1677, 0.6705, 0.0138], ["C", 0.3341, 0.0025, 0.0134], ["C", 0.1678, 0.169, 0.0143], ["C", 0.3345, 0.5007, 0.0148], ["C", 0.5012, 0.8377, 0.014], ["C", 0.5025, 0.3324, 0.0144], ["C", 0.6667, 0.6696, 0.0142], ["C", 0.8346, 0.0038, 0.013], ["C", 0.6704, 0.1703, 0.0134], ["C", 0.8336, 0.5037, 0.0131], ["C", 0.0, 0.8362, 0.013], ["C", 0.0016, 0.3366, 0.0128], ["Si", 0.1666, 0.6675, 0.0555], ["Si", 0.3332, 0.0002, 0.0552], ["Si", 0.1668, 0.1669, 0.0557], ["Si", 0.3332, 0.4996, 0.0561], ["Si", 0.5004, 0.8343, 0.0555], ["Si", 0.5005, 0.3324, 0.0557], ["Si", 0.667, 0.6674, 0.0557], ["Si", 0.8334, 0.0008, 0.0551], ["Si", 0.6675, 0.1673, 0.0552], ["Si", 0.833, 0.5006, 0.0553], ["Si", 0.9998, 0.8337, 0.0551], ["Si", 1.0, 0.3335, 0.0552], ["C", 0.1667, 0.5, 0.0694], ["C", 0.3333, 0.8333, 0.0694], ["C", 0.1667, 1.0, 0.0694], ["C", 0.3333, 0.3333, 0.0694], ["C", 0.5, 0.6667, 0.0694], ["C", 0.5, 0.1667, 0.0694], ["C", 0.6667, 0.5, 0.0694], ["C", 0.8333, 0.8333, 0.0694], ["C", 0.6667, 1.0, 0.0694], ["C", 0.8333, 0.3333, 0.0694], ["C", 0.0, 0.6667, 0.0694], ["C", 0.0, 0.1667, 0.0694], ["Si", 0.1667, 0.5, 0.1113], ["Si", 0.3333, 0.8333, 0.1113], ["Si", 0.1667, 1.0, 0.1113], ["Si", 0.3333, 0.3333, 0.1113], ["Si", 0.5, 0.6667, 0.1113], ["Si", 0.5, 0.1667, 0.1113], ["Si", 0.6667, 0.5, 0.1113], ["Si", 0.8333, 0.8333, 0.1113], ["Si", 0.6667, 1.0, 0.1113], ["Si", 0.8333, 0.3333, 0.1113], ["Si", 0.0, 0.6667, 0.1113], ["Si", 0.0, 0.1667, 0.1113], ["C", 0.1667, 0.6667, 0.1253], ["C", 0.3333, 0.0, 0.1253], ["C", 0.1667, 0.1667, 0.1253], ["C", 0.3333, 0.5, 0.1253], ["C", 0.5, 0.8333, 0.1253], ["C", 0.5, 0.3333, 0.1253], ["C", 0.6667, 0.6667, 0.1253], ["C", 0.8333, 0.0, 0.1253], ["C", 0.6667, 0.1667, 0.1253], ["C", 0.8333, 0.5, 0.1253], ["C", 0.0, 0.8333, 0.1253], ["C", 0.0, 0.3333, 0.1253], ["Si", 0.1667, 0.6667, 0.167], ["Si", 0.3333, 0.0, 0.167], ["Si", 0.1667, 0.1667, 0.167], ["Si", 0.3333, 0.5, 0.167], ["Si", 0.5, 0.8333, 0.167], ["Si", 0.5, 0.3333, 0.167], ["Si", 0.6667, 0.6667, 0.167], ["Si", 0.8333, 0.0, 0.167], ["Si", 0.6667, 0.1667, 0.167], ["Si", 0.8333, 0.5, 0.167], ["Si", 0.0, 0.8333, 0.167], ["Si", 0.0, 0.3333, 0.167], ["C", 1.0, 0.5, 0.1808], ["C", 0.1667, 0.8333, 0.1808], ["C", 0.0, 0.0, 0.1808], ["C", 0.1667, 0.3333, 0.1808], ["C", 0.3333, 0.6667, 0.1808], ["C", 0.3333, 0.1667, 0.1808], ["C", 0.5, 0.5, 0.1808], ["C", 0.6667, 0.8333, 0.1808], ["C", 0.5, 1.0, 0.1808], ["C", 0.6667, 0.3333, 0.1808], ["C", 0.8333, 0.6667, 0.1808], ["C", 0.8333, 0.1667, 0.1808], ["Si", 1.0, 0.5, 0.2226], ["Si", 0.1667, 0.8333, 0.2226], ["Si", 0.0, 0.0, 0.2226], ["Si", 0.1667, 0.3333, 0.2226], ["Si", 0.3333, 0.6667, 0.2226], ["Si", 0.3333, 0.1667, 0.2226], ["Si", 0.5, 0.5, 0.2226], ["Si", 0.6667, 0.8333, 0.2226], ["Si", 0.5, 1.0, 0.2226], ["Si", 0.6667, 0.3333, 0.2226], ["Si", 0.8333, 0.6667, 0.2226], ["Si", 0.8333, 0.1667, 0.2226], ["C", 0.1667, 0.6667, 0.2366], ["C", 0.3333, 0.0, 0.2366], ["C", 0.1667, 0.1667, 0.2366], ["C", 0.3333, 0.5, 0.2366], ["C", 0.5, 0.8333, 0.2366], ["C", 0.5, 0.3333, 0.2366], ["C", 0.6667, 0.6667, 0.2366], ["C", 0.8333, 0.0, 0.2366], ["C", 0.6667, 0.1667, 0.2366], ["C", 0.8333, 0.5, 0.2366], ["C", 0.0, 0.8333, 0.2366], ["C", 0.0, 0.3333, 0.2366], ["H", 0.1667, 0.6667, 0.2602], ["H", 0.3333, 0.0, 0.2602], ["H", 0.1667, 0.1667, 0.2602], ["H", 0.3333, 0.5, 0.2602], ["H", 0.5, 0.8333, 0.2602], ["H", 0.5, 0.3333, 0.2602], ["H", 0.6667, 0.6667, 0.2602], ["H", 0.8333, 0.0, 0.2602], ["H", 0.6667, 0.1667, 0.2602], ["H", 0.8333, 0.5, 0.2602], ["H", 0.0, 0.8333, 0.2602], ["H", 0.0, 0.3333, 0.2602], ["N", 0.2975, 0.7759, 0.9154], ["Al", 0.0399, 0.9443, 0.7701], ["Si", 0.6857, 0.586, 0.8363], ["Al", 0.7391, 0.8913, 0.7241], ["N", 0.426, 0.9557, 0.7622], ["N", 0.4919, 0.986, 0.6452], ["Al", 0.3567, 0.496, 0.8372], ["Al", 0.5084, 0.3419, 0.6602], ["N", 0.665, 0.5712, 0.7988], ["N", 0.5014, 0.4936, 0.964], ["N", 0.9911, 0.5171, 0.7386], ["N", 0.1216, 0.3575, 0.7522], ["N", 0.9503, 0.7456, 0.7579], ["O", 0.6842, 0.5174, 0.6785], ["N", 0.0148, 0.0165, 0.9606], ["Al", 0.837, 0.5112, 0.9436], ["Al", 0.3335, 0.7419, 0.7794], ["N", 0.6735, 0.2323, 0.8993], ["N", 0.8404, 0.1775, 0.9583], ["Al", 0.2424, 0.9121, 0.9222], ["N", 0.7154, 0.4657, 0.736], ["Al", 0.4866, 0.5228, 0.8872], ["Al", 0.0953, 0.2085, 0.8297], ["N", 0.4711, 0.555, 0.6983], ["Al", 0.6645, 0.1604, 0.9402], ["N", 0.2458, 0.3611, 0.8069], ["O", 0.3718, 0.062, 0.9024], ["N", 0.1892, 0.173, 0.9099], ["O", 0.4447, 0.7283, 0.8051], ["N", 0.8385, 0.5418, 0.9031], ["O", 0.981, 0.4752, 0.851], ["N", 0.8495, 0.7151, 0.85], ["N", 0.2332, 0.117, 0.7536], ["O", 0.0881, 0.43, 0.9126], ["N", 0.9479, 0.2119, 0.8035], ["Al", 0.8049, 0.3537, 0.7284], ["O", 0.4488, 0.2731, 0.6984], ["Al", 0.1107, 0.4118, 0.7918], ["Al", 0.3001, 0.111, 0.7149], ["Al", 0.9825, 0.5958, 0.7753], ["N", 0.4814, 0.4904, 0.6437], ["Al", 0.5548, 0.8028, 0.8361], ["Al", 0.3123, 0.4964, 0.668], ["Al", 0.1783, 0.6683, 0.9466], ["N", 0.3331, 0.6606, 0.9636], ["Al", 0.992, 0.8403, 0.9463], ["N", 0.6199, 0.9806, 0.918], ["O", 0.3789, 0.1305, 0.8487], ["Al", 0.9164, 0.1797, 0.761], ["Al", 0.9101, 0.6315, 0.7239], ["N", 0.3263, 0.6687, 0.6488], ["Al", 0.997, 0.857, 0.675], ["N", 0.3102, 0.6724, 0.7399], ["N", 0.6644, 0.8344, 0.9614], ["O", 0.6472, 0.7395, 0.7482], ["Al", 0.98, 0.3203, 0.6696], ["N", 0.1609, 0.7881, 0.8572], ["Al", 0.9957, 0.0522, 0.7104], ["Al", 0.8212, 0.4042, 0.832], ["Al", 0.9636, 0.7085, 0.8802], ["Al", 0.012, 0.3466, 0.9457], ["N", 0.9937, 0.9827, 0.6425], ["N", 0.1738, 0.3318, 0.9606], ["N", 0.2551, 0.5783, 0.8565], ["Al", 0.2729, 0.3122, 0.766], ["O", 0.9445, 0.1531, 0.6882], ["Al", 0.6425, 0.6643, 0.9462], ["Al", 0.7975, 0.9978, 0.939], ["Al", 0.3419, 0.0643, 0.7777], ["O", 0.8312, 0.3431, 0.6899], ["Al", 0.5082, 0.8414, 0.6635], ["Al", 0.8921, 0.8927, 0.836], ["Al", 0.2007, 0.9665, 0.8403], ["O", 0.6645, 0.3462, 0.6413], ["N", 0.001, 0.5078, 0.9607], ["N", 0.3305, 0.1828, 0.9616], ["Al", 0.4101, 0.8815, 0.7243], ["N", 0.9148, 0.0185, 0.7463], ["Al", 0.3527, 0.2209, 0.8868], ["Si", 0.7795, 0.1023, 0.8205], ["Al", 0.3496, 0.5103, 0.9469], ["Al", 0.1628, 0.1497, 0.6569], ["Al", 0.0332, 0.0985, 0.8854], ["Al", 0.3419, 0.9984, 0.6601], ["Al", 0.6206, 0.6429, 0.6689], ["O", 0.8391, 0.4543, 0.7952], ["N", 0.1626, 0.3218, 0.6469], ["O", 0.0541, 0.8414, 0.9095], ["N", 0.6642, 0.4118, 0.8496], ["Al", 0.5027, 0.3341, 0.946], ["N", 0.8376, 0.8657, 0.6927], ["Si", 0.6845, 0.3919, 0.8904], ["N", 0.5559, 0.862, 0.7059], ["N", 0.9818, 0.4825, 0.6438], ["N", 0.1426, 0.0462, 0.6916], ["N", 0.5032, 0.897, 0.8644], ["Al", 0.8379, 0.9943, 0.6613], ["O", 0.3453, 0.9731, 0.7007], ["N", 0.149, 0.4867, 0.6918], ["Al", 0.7712, 0.7271, 0.7755], ["N", 0.8237, 0.6723, 0.9594], ["Si", 0.6026, 0.1021, 0.7721], ["Al", 0.5266, 0.0457, 0.8916], ["N", 0.6715, 0.3366, 0.9596], ["O", 0.5129, 0.0201, 0.9638], ["O", 0.6534, 0.0192, 0.7955], ["N", 0.6607, 0.822, 0.646], ["Si", 0.1433, 0.5066, 0.7295], ["O", 0.1781, 0.8436, 0.6435], ["O", 0.7186, 0.2086, 0.8344], ["O", 0.344, 0.3704, 0.866], ["O", 0.1926, 0.9565, 0.8004], ["Al", 0.315, 0.7597, 0.8759], ["N", 0.7492, 0.1888, 0.7497], ["Al", 0.0908, 0.4266, 0.8751], ["Al", 0.5476, 0.4451, 0.7178], ["N", 0.0758, 0.0396, 0.8475], ["N", 0.1563, 0.8291, 0.9603], ["Al", 0.6257, 0.4184, 0.7744], ["N", 0.5521, 0.6238, 0.8499], ["N", 0.4907, 0.6361, 0.9178], ["O", 0.841, 0.1532, 0.6417], ["N", 0.9819, 0.676, 0.6845], ["O", 0.8923, 0.8864, 0.7968], ["Si", 0.1753, 0.17, 0.9467], ["Al", 0.8277, 0.4785, 0.6672], ["Al", 0.1287, 0.6267, 0.6673], ["Al", 0.1371, 0.6321, 0.8353], ["N", 0.534, 0.2119, 0.7891], ["N", 0.3417, 0.1644, 0.6441], ["N", 0.7579, 0.9591, 0.8418], ["Al", 0.4794, 0.8037, 0.9352], ["O", 0.4554, 0.4062, 0.7538], ["N", 0.1442, 0.6089, 0.7951], ["Al", 0.5477, 0.225, 0.8313], ["Al", 0.4798, 0.6773, 0.7265], ["Al", 0.701, 0.9513, 0.8833], ["N", 0.5248, 0.3806, 0.9049], ["N", 0.8617, 0.9775, 0.9027], ["O", 0.0369, 0.25, 0.8635]]}, "definitions": "The barrier for holes is the channel's valence edge less the insulator's, and that for electrons is the insulator's conduction edge less the channel's. By our own rule, the glass's valence edge passes over one filled level for every 20 anions, which in oxides usually puts it 0.2 to 0.7 eV under the highest, and with nitrogen can put it further. Its conduction edge passes over up to as many empty levels that are spread over fewer than ten atoms.", "run_times": ["r²SCAN and HSE06 on the channel's crystal (8 atoms): 8 s on 16 vCPUs (Intel Xeon).", "melt, quench and vibrations of the glass with PET-MAD, 6 runs (131 atoms): 1,209 to 3,843 s each on 4 vCPUs (AMD EPYC, Intel Xeon).", "r²SCAN relaxation of the glass in the DFT code, 6 runs (131 atoms): 107 to 351 s each on 16 vCPUs (AMD EPYC, Intel Xeon).", "levels of the glass in the DFT code, once with HSE06 and twice with dielectric-dependent PBE0, 6 runs (131 atoms): 126 to 212 s each on 16 vCPUs (AMD EPYC, Intel Xeon).", "melt and quench of the insulator on the channel with PET-MAD, 10 runs (308 atoms): 922 to 2,103 s each on 16 vCPUs (AMD EPYC, Intel Xeon).", "r²SCAN relaxation of the stack in the DFT code, 10 runs (404 atoms): 132 to 825 s each on 16 vCPUs (AMD EPYC, Intel Xeon)."]}